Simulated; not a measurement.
{"series": "on α-cristobalite SiO₂(101) with 4.9 single silanols per nm²: first SiMe₃(NMe₂) binds at O–H and loses NMe₂ as HNMe₂; and in this step MCl₄ displaces the grafted silyl group, which leaves with Cl", "what_changes": "the central atom M", "about": "These values are gathered from the members' own records, and the series may have further members that aren't given here. A pair of members is compared in the methods that have both. The methods disagree on it if two put it in opposite orders, each by more than any stated margin, and it's otherwise too close to tell if one is within that margin. Signs are counted likewise. A percentage is null where the mean size is within the margin. Agreement between methods doesn't show that they're right.", "quantities": [{"quantity": "the barrier from the lowest earlier minimum on the surface to the saddle, in eV", "methods_and_checks": [{"for": ["Hf", "Zr"], "about": "Plane-wave PAW DFT on slabs in the DFT code, with no zero-point terms. A learned potential proposed the structures, r²SCAN+rVV10 converged them, and any other method is a single point on those. This sort of step hasn't been checked against measurements. Where 17 of our saddles' energies from the gas were set against experiments, mostly for small molecules on silicon and metals, r²SCAN+rVV10 was off by 0.38 eV on average (70% of their mean size), and too low in 16. On the same structures the error was 0.30 eV (55%) in rev-vdW-DF2, 0.28 eV (51%) in RPBE. RPBE has no dispersion term, so can put a state that dispersion binds, as it does a large adsorbed molecule, far too high. The methods' agreement is therefore also counted without it."}, {"for": ["Si"], "about": "Plane-wave PAW DFT on slabs in the DFT code, with no zero-point terms. A learned potential proposed the structures, r²SCAN+rVV10 converged them, and any other method is a single point on those. This sort of step hasn't been checked against measurements. Where 17 of our saddles' energies from the gas were set against experiments, mostly for small molecules on silicon and metals, r²SCAN+rVV10 was off by 0.38 eV on average (70% of their mean size), and too low in 16. On the same structures the error was 0.30 eV (55%) in rev-vdW-DF2, 0.28 eV (51%) in RPBE. RPBE has no dispersion term, so can put a state that dispersion binds, as it does a large adsorbed molecule, far too high. The methods' agreement is therefore also counted without it. A value “on a cluster” is a hybrid's on the slab, corrected to the named method on a cluster that is cut from it, and so isn't independent of that hybrid's."}], "members": [{"member": "Hf", "r²SCAN+rVV10": 1.75, "HSE06-D3(BJ)": 1.89, "rev-vdW-DF2": 1.7, "RPBE": 2.39, "ωB97M-V": 1.66}, {"member": "Si", "r²SCAN+rVV10": 2.81, "CCSD(T) on a cluster": 2.96, "HSE06-D3(BJ)": 2.93, "rev-vdW-DF2": 2.78, "RPBE": 3.82, "ωB97M-V": 2.74}, {"member": "Zr", "note": "Its own record lists a doubt.", "r²SCAN+rVV10": 1.81, "HSE06-D3(BJ)": 1.91, "rev-vdW-DF2": 1.67, "RPBE": 2.01, "ωB97M-V": 1.74}], "agreement": {"margin": 0.03, "all methods but RPBE and CCSD(T) on a cluster": {"on_each_member's_sign": {"agree": 3, "disagree": 0}, "on_each_pair's_order": {"agree": 2, "disagree": 0, "too_close_to_tell": 1}}, "all methods": {"on_each_member's_sign": {"agree": 3, "disagree": 0}, "on_each_pair's_order": {"agree": 2, "disagree": 1}}, "HSE06-D3(BJ) against r²SCAN+rVV10": {"on_each_member's_sign": {"agree": 3, "disagree": 0}, "on_each_pair's_order": {"agree": 2, "disagree": 0, "too_close_to_tell": 1}, "mean_difference": 0.12, "mean_absolute_difference_as_percent_of_the_mean_size": 5.7, "mean_absolute_difference_in_changes_between_members_as_percent_of_their_mean_size": 3.8}, "rev-vdW-DF2 against r²SCAN+rVV10": {"on_each_member's_sign": {"agree": 3, "disagree": 0}, "on_each_pair's_order": {"agree": 2, "disagree": 0, "too_close_to_tell": 1}, "mean_difference": -0.0733, "mean_absolute_difference_as_percent_of_the_mean_size": 3.5, "mean_absolute_difference_in_changes_between_members_as_percent_of_their_mean_size": 10.4}, "ωB97M-V against r²SCAN+rVV10": {"on_each_member's_sign": {"agree": 3, "disagree": 0}, "on_each_pair's_order": {"agree": 3, "disagree": 0}, "mean_difference": -0.0767, "mean_absolute_difference_as_percent_of_the_mean_size": 3.6, "mean_absolute_difference_in_changes_between_members_as_percent_of_their_mean_size": 1.9}, "RPBE against r²SCAN+rVV10": {"on_each_member's_sign": {"agree": 3, "disagree": 0}, "on_each_pair's_order": {"agree": 2, "disagree": 1}, "mean_difference": 0.617, "mean_absolute_difference_as_percent_of_the_mean_size": 29.0, "mean_absolute_difference_in_changes_between_members_as_percent_of_their_mean_size": 76.4}}}, {"quantity": "the largest rise on the whole way from the reactants to the products, any desorption included, in eV", "methods_and_checks": [{"for": ["Hf", "Zr"], "about": "Plane-wave PAW DFT on slabs in the DFT code, with no zero-point terms. A learned potential proposed the structures, r²SCAN+rVV10 converged them, and any other method is a single point on those. This sort of step hasn't been checked against measurements. Where 17 of our saddles' energies from the gas were set against experiments, mostly for small molecules on silicon and metals, r²SCAN+rVV10 was off by 0.38 eV on average (70% of their mean size), and too low in 16. On the same structures the error was 0.30 eV (55%) in rev-vdW-DF2, 0.28 eV (51%) in RPBE. RPBE has no dispersion term, so can put a state that dispersion binds, as it does a large adsorbed molecule, far too high. The methods' agreement is therefore also counted without it."}, {"for": ["Si"], "about": "Plane-wave PAW DFT on slabs in the DFT code, with no zero-point terms. A learned potential proposed the structures, r²SCAN+rVV10 converged them, and any other method is a single point on those. This sort of step hasn't been checked against measurements. Where 17 of our saddles' energies from the gas were set against experiments, mostly for small molecules on silicon and metals, r²SCAN+rVV10 was off by 0.38 eV on average (70% of their mean size), and too low in 16. On the same structures the error was 0.30 eV (55%) in rev-vdW-DF2, 0.28 eV (51%) in RPBE. RPBE has no dispersion term, so can put a state that dispersion binds, as it does a large adsorbed molecule, far too high. The methods' agreement is therefore also counted without it. A value “on a cluster” is a hybrid's on the slab, corrected to the named method on a cluster that is cut from it, and so isn't independent of that hybrid's."}], "members": [{"member": "Hf", "r²SCAN+rVV10": 1.75, "HSE06-D3(BJ)": 1.89, "rev-vdW-DF2": 1.7, "RPBE": 2.55, "ωB97M-V": 1.66}, {"member": "Si", "r²SCAN+rVV10": 2.81, "CCSD(T) on a cluster": 2.96, "HSE06-D3(BJ)": 2.93, "rev-vdW-DF2": 2.78, "RPBE": 4.13, "ωB97M-V": 2.74}, {"member": "Zr", "note": "Its own record lists a doubt.", "r²SCAN+rVV10": 1.81, "HSE06-D3(BJ)": 1.91, "rev-vdW-DF2": 1.67, "RPBE": 2.57, "ωB97M-V": 1.74}], "agreement": {"margin": 0.03, "all methods but RPBE and CCSD(T) on a cluster": {"on_each_member's_sign": {"agree": 3, "disagree": 0}, "on_each_pair's_order": {"agree": 2, "disagree": 0, "too_close_to_tell": 1}}, "all methods": {"on_each_member's_sign": {"agree": 3, "disagree": 0}, "on_each_pair's_order": {"agree": 2, "disagree": 0, "too_close_to_tell": 1}}, "HSE06-D3(BJ) against r²SCAN+rVV10": {"on_each_member's_sign": {"agree": 3, "disagree": 0}, "on_each_pair's_order": {"agree": 2, "disagree": 0, "too_close_to_tell": 1}, "mean_difference": 0.12, "mean_absolute_difference_as_percent_of_the_mean_size": 5.7, "mean_absolute_difference_in_changes_between_members_as_percent_of_their_mean_size": 3.8}, "rev-vdW-DF2 against r²SCAN+rVV10": {"on_each_member's_sign": {"agree": 3, "disagree": 0}, "on_each_pair's_order": {"agree": 2, "disagree": 0, "too_close_to_tell": 1}, "mean_difference": -0.0733, "mean_absolute_difference_as_percent_of_the_mean_size": 3.5, "mean_absolute_difference_in_changes_between_members_as_percent_of_their_mean_size": 10.4}, "ωB97M-V against r²SCAN+rVV10": {"on_each_member's_sign": {"agree": 3, "disagree": 0}, "on_each_pair's_order": {"agree": 3, "disagree": 0}, "mean_difference": -0.0767, "mean_absolute_difference_as_percent_of_the_mean_size": 3.6, "mean_absolute_difference_in_changes_between_members_as_percent_of_their_mean_size": 1.9}, "RPBE against r²SCAN+rVV10": {"on_each_member's_sign": {"agree": 3, "disagree": 0}, "on_each_pair's_order": {"agree": 2, "disagree": 0, "too_close_to_tell": 1}, "mean_difference": 0.96, "mean_absolute_difference_as_percent_of_the_mean_size": 45.2, "mean_absolute_difference_in_changes_between_members_as_percent_of_their_mean_size": 52.8}}}, {"quantity": "the saddle's energy from the gas, in eV", "methods_and_checks": [{"for": ["Hf", "Zr"], "about": "Plane-wave PAW DFT on slabs in the DFT code, with no zero-point terms. A learned potential proposed the structures, r²SCAN+rVV10 converged them, and any other method is a single point on those. This sort of step hasn't been checked against measurements. Where 17 of our saddles' energies from the gas were set against experiments, mostly for small molecules on silicon and metals, r²SCAN+rVV10 was off by 0.38 eV on average (70% of their mean size), and too low in 16. On the same structures the error was 0.30 eV (55%) in rev-vdW-DF2, 0.28 eV (51%) in RPBE. RPBE has no dispersion term, so can put a state that dispersion binds, as it does a large adsorbed molecule, far too high. The methods' agreement is therefore also counted without it."}, {"for": ["Si"], "about": "Plane-wave PAW DFT on slabs in the DFT code, with no zero-point terms. A learned potential proposed the structures, r²SCAN+rVV10 converged them, and any other method is a single point on those. This sort of step hasn't been checked against measurements. Where 17 of our saddles' energies from the gas were set against experiments, mostly for small molecules on silicon and metals, r²SCAN+rVV10 was off by 0.38 eV on average (70% of their mean size), and too low in 16. On the same structures the error was 0.30 eV (55%) in rev-vdW-DF2, 0.28 eV (51%) in RPBE. RPBE has no dispersion term, so can put a state that dispersion binds, as it does a large adsorbed molecule, far too high. The methods' agreement is therefore also counted without it. A value “on a cluster” is a hybrid's on the slab, corrected to the named method on a cluster that is cut from it, and so isn't independent of that hybrid's."}], "members": [{"member": "Hf", "r²SCAN+rVV10": 0.67, "HSE06-D3(BJ)": 0.71, "rev-vdW-DF2": 0.84, "RPBE": 2.55, "ωB97M-V": 0.51}, {"member": "Si", "r²SCAN+rVV10": 2.35, "CCSD(T) on a cluster": 2.47, "HSE06-D3(BJ)": 2.4, "rev-vdW-DF2": 2.4, "RPBE": 4.13, "ωB97M-V": 2.25}, {"member": "Zr", "note": "Its own record lists a doubt.", "r²SCAN+rVV10": 0.71, "HSE06-D3(BJ)": 0.74, "rev-vdW-DF2": 0.86, "RPBE": 2.57, "ωB97M-V": 0.55}], "agreement": {"margin": 0.03, "all methods but RPBE and CCSD(T) on a cluster": {"on_each_member's_sign": {"agree": 3, "disagree": 0}, "on_each_pair's_order": {"agree": 2, "disagree": 0, "too_close_to_tell": 1}}, "all methods": {"on_each_member's_sign": {"agree": 3, "disagree": 0}, "on_each_pair's_order": {"agree": 2, "disagree": 0, "too_close_to_tell": 1}}, "HSE06-D3(BJ) against r²SCAN+rVV10": {"on_each_member's_sign": {"agree": 3, "disagree": 0}, "on_each_pair's_order": {"agree": 2, "disagree": 0, "too_close_to_tell": 1}, "mean_difference": 0.04, "mean_absolute_difference_as_percent_of_the_mean_size": 3.2, "mean_absolute_difference_in_changes_between_members_as_percent_of_their_mean_size": 1.2}, "rev-vdW-DF2 against r²SCAN+rVV10": {"on_each_member's_sign": {"agree": 3, "disagree": 0}, "on_each_pair's_order": {"agree": 2, "disagree": 0, "too_close_to_tell": 1}, "mean_difference": 0.123, "mean_absolute_difference_as_percent_of_the_mean_size": 9.9, "mean_absolute_difference_in_changes_between_members_as_percent_of_their_mean_size": 7.1}, "ωB97M-V against r²SCAN+rVV10": {"on_each_member's_sign": {"agree": 3, "disagree": 0}, "on_each_pair's_order": {"agree": 3, "disagree": 0}, "mean_difference": -0.14, "mean_absolute_difference_as_percent_of_the_mean_size": 11.3, "mean_absolute_difference_in_changes_between_members_as_percent_of_their_mean_size": 3.6}, "RPBE against r²SCAN+rVV10": {"on_each_member's_sign": {"agree": 3, "disagree": 0}, "on_each_pair's_order": {"agree": 2, "disagree": 0, "too_close_to_tell": 1}, "mean_difference": 1.84, "mean_absolute_difference_as_percent_of_the_mean_size": 148.0, "mean_absolute_difference_in_changes_between_members_as_percent_of_their_mean_size": 6.0}}}, {"quantity": "the adsorption energy, in eV", "methods_and_checks": [{"for": ["Hf", "Zr"], "about": "Plane-wave PAW DFT on slabs in the DFT code, with no zero-point terms. A learned potential proposed the structures, r²SCAN+rVV10 converged them, and any other method is a single point on those. This sort of step hasn't been checked against measurements. Where 17 of our saddles' energies from the gas were set against experiments, mostly for small molecules on silicon and metals, r²SCAN+rVV10 was off by 0.38 eV on average (70% of their mean size), and too low in 16. On the same structures the error was 0.30 eV (55%) in rev-vdW-DF2, 0.28 eV (51%) in RPBE. RPBE has no dispersion term, so can put a state that dispersion binds, as it does a large adsorbed molecule, far too high. The methods' agreement is therefore also counted without it."}, {"for": ["Si"], "about": "Plane-wave PAW DFT on slabs in the DFT code, with no zero-point terms. A learned potential proposed the structures, r²SCAN+rVV10 converged them, and any other method is a single point on those. This sort of step hasn't been checked against measurements. Where 17 of our saddles' energies from the gas were set against experiments, mostly for small molecules on silicon and metals, r²SCAN+rVV10 was off by 0.38 eV on average (70% of their mean size), and too low in 16. On the same structures the error was 0.30 eV (55%) in rev-vdW-DF2, 0.28 eV (51%) in RPBE. RPBE has no dispersion term, so can put a state that dispersion binds, as it does a large adsorbed molecule, far too high. The methods' agreement is therefore also counted without it. A value “on a cluster” is a hybrid's on the slab, corrected to the named method on a cluster that is cut from it, and so isn't independent of that hybrid's."}], "members": [{"member": "Hf", "r²SCAN+rVV10": -1.08, "HSE06-D3(BJ)": -1.18, "rev-vdW-DF2": -0.87, "RPBE": 0.16, "ωB97M-V": -1.16}, {"member": "Si", "r²SCAN+rVV10": -0.46, "CCSD(T) on a cluster": -0.49, "HSE06-D3(BJ)": -0.53, "rev-vdW-DF2": -0.38, "RPBE": 0.31, "ωB97M-V": -0.48}, {"member": "Zr", "note": "Its own record lists a doubt.", "r²SCAN+rVV10": -1.09, "HSE06-D3(BJ)": -1.17, "rev-vdW-DF2": -0.81, "RPBE": 0.56, "ωB97M-V": -1.2}], "agreement": {"margin": 0.03, "all methods but RPBE and CCSD(T) on a cluster": {"on_each_member's_sign": {"agree": 3, "disagree": 0}, "on_each_pair's_order": {"agree": 2, "disagree": 1}}, "all methods": {"on_each_member's_sign": {"agree": 0, "disagree": 3}, "on_each_pair's_order": {"agree": 1, "disagree": 2}}, "HSE06-D3(BJ) against r²SCAN+rVV10": {"on_each_member's_sign": {"agree": 3, "disagree": 0}, "on_each_pair's_order": {"agree": 2, "disagree": 0, "too_close_to_tell": 1}, "mean_difference": -0.0833, "mean_absolute_difference_as_percent_of_the_mean_size": 9.5, "mean_absolute_difference_in_changes_between_members_as_percent_of_their_mean_size": 4.8}, "rev-vdW-DF2 against r²SCAN+rVV10": {"on_each_member's_sign": {"agree": 3, "disagree": 0}, "on_each_pair's_order": {"agree": 2, "disagree": 0, "too_close_to_tell": 1}, "mean_difference": 0.19, "mean_absolute_difference_as_percent_of_the_mean_size": 21.7, "mean_absolute_difference_in_changes_between_members_as_percent_of_their_mean_size": 31.7}, "ωB97M-V against r²SCAN+rVV10": {"on_each_member's_sign": {"agree": 3, "disagree": 0}, "on_each_pair's_order": {"agree": 2, "disagree": 0, "too_close_to_tell": 1}, "mean_difference": -0.07, "mean_absolute_difference_as_percent_of_the_mean_size": 8.0, "mean_absolute_difference_in_changes_between_members_as_percent_of_their_mean_size": 14.3}, "RPBE against r²SCAN+rVV10": {"on_each_member's_sign": {"agree": 0, "disagree": 3}, "on_each_pair's_order": {"agree": 1, "disagree": 1, "too_close_to_tell": 1}, "mean_difference": 1.22, "mean_absolute_difference_as_percent_of_the_mean_size": 139.2, "mean_absolute_difference_in_changes_between_members_as_percent_of_their_mean_size": 139.7}}}, {"quantity": "the reaction energy, in eV", "methods_and_checks": [{"for": ["Hf", "Zr"], "about": "Plane-wave PAW DFT on slabs in the DFT code, with no zero-point terms. A learned potential proposed the structures, r²SCAN+rVV10 converged them, and any other method is a single point on those. This sort of step hasn't been checked against measurements. Where 17 of our saddles' energies from the gas were set against experiments, mostly for small molecules on silicon and metals, r²SCAN+rVV10 was off by 0.38 eV on average (70% of their mean size), and too low in 16. On the same structures the error was 0.30 eV (55%) in rev-vdW-DF2, 0.28 eV (51%) in RPBE. RPBE has no dispersion term, so can put a state that dispersion binds, as it does a large adsorbed molecule, far too high. The methods' agreement is therefore also counted without it."}, {"for": ["Si"], "about": "Plane-wave PAW DFT on slabs in the DFT code, with no zero-point terms. A learned potential proposed the structures, r²SCAN+rVV10 converged them, and any other method is a single point on those. This sort of step hasn't been checked against measurements. Where 17 of our saddles' energies from the gas were set against experiments, mostly for small molecules on silicon and metals, r²SCAN+rVV10 was off by 0.38 eV on average (70% of their mean size), and too low in 16. On the same structures the error was 0.30 eV (55%) in rev-vdW-DF2, 0.28 eV (51%) in RPBE. RPBE has no dispersion term, so can put a state that dispersion binds, as it does a large adsorbed molecule, far too high. The methods' agreement is therefore also counted without it. A value “on a cluster” is a hybrid's on the slab, corrected to the named method on a cluster that is cut from it, and so isn't independent of that hybrid's."}], "members": [{"member": "Hf", "r²SCAN+rVV10": -0.35, "HSE06-D3(BJ)": -0.35, "rev-vdW-DF2": -0.23, "RPBE": -0.05, "ωB97M-V": -0.39}, {"member": "Si", "r²SCAN+rVV10": -0.18, "CCSD(T) on a cluster": -0.18, "HSE06-D3(BJ)": -0.21, "rev-vdW-DF2": -0.13, "RPBE": -0.21, "ωB97M-V": -0.17}, {"member": "Zr", "note": "Its own record lists a doubt.", "r²SCAN+rVV10": -0.32, "HSE06-D3(BJ)": -0.34, "rev-vdW-DF2": -0.22, "RPBE": -0.04, "ωB97M-V": -0.38}], "agreement": {"margin": 0.03, "all methods but RPBE and CCSD(T) on a cluster": {"on_each_member's_sign": {"agree": 3, "disagree": 0}, "on_each_pair's_order": {"agree": 2, "disagree": 0, "too_close_to_tell": 1}}, "all methods": {"on_each_member's_sign": {"agree": 3, "disagree": 0}, "on_each_pair's_order": {"agree": 0, "disagree": 2, "too_close_to_tell": 1}}, "HSE06-D3(BJ) against r²SCAN+rVV10": {"on_each_member's_sign": {"agree": 3, "disagree": 0}, "on_each_pair's_order": {"agree": 2, "disagree": 0, "too_close_to_tell": 1}, "mean_difference": -0.0167, "mean_absolute_difference_as_percent_of_the_mean_size": 5.9, "mean_absolute_difference_in_changes_between_members_as_percent_of_their_mean_size": 17.6}, "rev-vdW-DF2 against r²SCAN+rVV10": {"on_each_member's_sign": {"agree": 3, "disagree": 0}, "on_each_pair's_order": {"agree": 2, "disagree": 0, "too_close_to_tell": 1}, "mean_difference": 0.09, "mean_absolute_difference_as_percent_of_the_mean_size": 31.8, "mean_absolute_difference_in_changes_between_members_as_percent_of_their_mean_size": 41.2}, "ωB97M-V against r²SCAN+rVV10": {"on_each_member's_sign": {"agree": 3, "disagree": 0}, "on_each_pair's_order": {"agree": 2, "disagree": 0, "too_close_to_tell": 1}, "mean_difference": -0.03, "mean_absolute_difference_as_percent_of_the_mean_size": 12.9, "mean_absolute_difference_in_changes_between_members_as_percent_of_their_mean_size": 41.2}, "RPBE against r²SCAN+rVV10": {"on_each_member's_sign": {"agree": 3, "disagree": 0}, "on_each_pair's_order": {"agree": 0, "disagree": 2, "too_close_to_tell": 1}, "mean_difference": 0.183, "mean_absolute_difference_as_percent_of_the_mean_size": 71.8, "mean_absolute_difference_in_changes_between_members_as_percent_of_their_mean_size": 194.1}}}]}